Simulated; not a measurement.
{"formula": "CaLaCu10", "space_group": "Pmmm", "property": "electric field gradients and quadrupole couplings", "method": {"name": "r²SCAN", "program": "dft", "known_error": "In our tests on 74 crystals, 83 quadrupole couplings of various elements lay typically 10% from the measured ones, and within 25% four times in five, though small ones can be far off."}, "notes": ["The gradients are for atoms at rest. Vzz is the tensor's principal value of largest size. A coupling is the size of eQVzz/h, for the isotope's tabulated quadrupole moment Q (Stone, IAEA, INDC(NDS)-0833, 2021). A site's number counts its element's sites in the structure's order."], "caution": "Some of these results are doubtful; see the notes after them.", "values": {"sites": {"Ca": {"Vzz_1e21_V_per_m2": 2.91, "asymmetry": 0.08, "isotope": "43Ca", "quadrupole_coupling_size_MHz": 2.87, "highest_NQR_line_MHz": 0.615}, "La": {"Vzz_1e21_V_per_m2": 10.3, "asymmetry": 0.04, "isotope": "139La", "quadrupole_coupling_size_MHz": 51.3, "highest_NQR_line_MHz": 11.0}, "Cu1": {"Vzz_1e21_V_per_m2": 6.06, "asymmetry": 0.48, "Vzz_axis": "along b", "isotope": "63Cu", "quadrupole_coupling_size_MHz": 32.2, "highest_NQR_line_MHz": 16.7}, "Cu2": {"Vzz_1e21_V_per_m2": 4.11, "asymmetry": 0.51, "Vzz_axis": "along b", "isotope": "63Cu", "quadrupole_coupling_size_MHz": 21.9, "highest_NQR_line_MHz": 11.4}, "Cu3": {"Vzz_1e21_V_per_m2": -3.54, "asymmetry": 0.4, "Vzz_axis": "along a", "isotope": "63Cu", "quadrupole_coupling_size_MHz": 18.8, "highest_NQR_line_MHz": 9.66}, "Cu4": {"Vzz_1e21_V_per_m2": -3.43, "asymmetry": 0.56, "Vzz_axis": "along a", "isotope": "63Cu", "quadrupole_coupling_size_MHz": 18.2, "highest_NQR_line_MHz": 9.59}, "Cu5": {"Vzz_1e21_V_per_m2": 5.22, "asymmetry": 0.53, "Vzz_axis": "at 90° to its shortest bond (to Cu)", "isotope": "63Cu", "quadrupole_coupling_size_MHz": 27.8, "highest_NQR_line_MHz": 14.5}}}, "structure": {"cell": {"a": 4.028, "b": 5.106, "c": 8.813}, "sites": [["Ca", "1a", 0, 0, 0], ["La", "1g", 0, 0.5, 0.5], ["Cu", "1d", 0.5, 0, 0.5], ["Cu", "1f", 0.5, 0.5, 0], ["Cu", "2q", 0, 0, 0.3282], ["Cu", "2r", 0, 0.5, 0.1619], ["Cu", "4v", 0.5, 0.2497, 0.2476]], "relaxed_in": "r²SCAN", "starting_structure": "a calculated one from the Alexandria database"}, "ground_state": {"method": "r²SCAN", "program": "dft", "energy_above_hull_meV_per_atom": 0, "magnetic_order": "none"}, "notes_on_the_results": {"notes": ["By Löwdin's projections, Cu1's d orbitals hold 9.76 electrons, and dxy + dx²−y² − (dxz + dyz)/2 − dz² is 0.00, with z along the axis of Vzz; Cu2's d orbitals hold 9.78 electrons, and dxy + dx²−y² − (dxz + dyz)/2 − dz² is −0.02, with z along the axis of Vzz; Cu5's d orbitals hold 9.77 electrons, and dxy + dx²−y² − (dxz + dyz)/2 − dz² is −0.01, with z along the axis of Vzz. These counts move charge from anions to cations, so they compare only between sites with like neighbours, and to about 0.03 electron. A positive imbalance makes Vzz more positive, but uneven p orbitals, which aren't counted, often outweigh it.", "At Ca and La, a coarser mesh of k-points may change the gradient by up to a quarter, or by 0.04 × 10²¹ V/m² where it is small."]}, "run_times": {"this_property": ["r²SCAN single point with electric field gradients (12 atoms, 990 k-points): 53 s on 16 vCPUs (Intel Xeon).", "r²SCAN single point with electric field gradients (12 atoms, 480 k-points): 84 s on 4 vCPUs (Intel Xeon).", "r²SCAN single point (12 atoms, 480 k-points): 1.7 min on 4 vCPUs (Intel Xeon).", "Together these used 27 vCPU-minutes."]}}